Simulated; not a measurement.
{"formula": "CdInSnBr5", "space_group": "C2/c", "property": "relaxed structure and formation energy", "method": {"name": "r²SCAN+rVV10", "program": "dft"}, "notes": ["A learned potential took the relaxation's first steps, and DFT finished it. No distortion of lower symmetry was looked for, except any that an order of spins or orbitals brings, so the crystal may be unstable against one.", "The values with spin–orbit coupling rest on a further run, with no atom moved. All the others leave it out.", "The hull is built from a list of measured and predicted phases of these elements, in the same method. Most of those were relaxed by a learned potential and then loosely by DFT, which in a few left the potential's cell as it was.", "A label such as Br1 counts that element's sites, in the structure's order.", "The formation energy is relative to hcp Cd, fcc In, grey Sn and solid Br₂.", "Our list of phases has no other structure of this formula, so none was compared.", "The gap of a halide in r²SCAN+rVV10 is typically 25 to 35% too narrow, by our tests."], "values": {"formation_energy_eV_per_atom": -0.808, "energy_above_hull_meV_per_atom": 89, "cohesive_energy_eV_per_atom": 2.66, "band_gap_eV": 2.63, "gap_is_direct": false, "least_direct_gap_eV": 2.71, "density_g_per_cm3": 4.41, "volume_Å3_per_atom": 35.08, "magnetic_order": "none", "formation_energy_with_spin_orbit_eV_per_atom": -0.799, "band_gap_with_spin_orbit_eV": 2.59, "least_direct_gap_with_spin_orbit_eV": 2.66, "dimensions_of_bonding": 3, "is_polar": false, "nearest_neighbours_Å": {"Cd–Br": 2.61, "Sn–Br": 2.88, "In–Br": 3.09}, "neighbours": {"Cd": "4 Br (2 at 2.61 and 2 at 2.62 Å) [CdBr₄ tetrahedron, angles 98 to 117°]", "In": "5 Br (1 at 3.09, 2 at 3.23 and 2 at 3.55 Å) [4 more Br at 3.94 to 4.01 Å]", "Sn": "6 Br (2 at 2.88, 2 at 3.00 and 2 at 3.01 Å) [SnBr₆ octahedron, angles 80 to 100°]", "Br1": "2 Sn at 2.88 Å and 1 In at 3.09 Å", "Br2": "1 Cd at 2.61 Å, 1 Sn at 3.00 Å and 1 In at 3.23 Å", "Br3": "1 Cd at 2.62 Å, 1 Sn at 3.01 Å (Cd–Br–Sn 123°) and 1 In at 3.55 Å"}, "lowest_mixture_of_other_formulas": [{"formula": "InBr3", "space_group": "C2/m", "share_of_atoms": 0.5, "formation_energy_eV_per_atom": -1.007, "structure_is_from": "the Materials Project"}, {"formula": "CdBr2", "space_group": "P6_3mc", "share_of_atoms": 0.375, "formation_energy_eV_per_atom": -1.048, "structure_is_from": "the Materials Project"}, {"formula": "Sn", "share_of_atoms": 0.125}], "energy_above_that_mixture_meV_per_atom": 89}, "structure": {"cell": {"a": 9.389, "b": 12.614, "c": 10.25, "beta": 112.35}, "sites": [["Cd", "4e", 0, 0.3239, 0.25], ["In", "4e", 0, 0.6505, 0.25], ["Sn", "4a", 0, 0, 0], ["Br", "4e", 0, 0.8954, 0.25], ["Br", "8f", 0.1385, 0.2096, 0.1217], ["Br", "8f", 0.1815, 0.4319, 0.468]], "relaxed_in": "r²SCAN+rVV10", "before_relaxation": {"source": "a calculated one from the Alexandria database", "space_group": "C2/c", "cell": {"a": 9.718, "b": 12.916, "c": 10.727, "beta": 113.82}, "sites": [["Cd", "4e", 0, 0.3205, 0.25], ["In", "4e", 0, 0.6602, 0.25], ["Sn", "4a", 0, 0, 0], ["Br", "4e", 0, 0.9074, 0.25], ["Br", "8f", 0.1297, 0.2094, 0.1205], ["Br", "8f", 0.1792, 0.4418, 0.4484]]}}, "notes_on_the_results": {"notes": ["Through its 4 Br, Cd shares an edge with 1 In, and corners with 2 In and 4 Sn. Through its 5 Br, In shares edges with 1 Cd and 2 Sn, and corners with 2 Cd and 2 Sn. Through its 6 Br, Sn shares edges with 2 In, and corners with 4 Cd, 2 In and 2 Sn (Sn–Br–Sn 126°).", "No moments survive from a start with parallel spins.", "The band gap is indirect, from a point near k = (0.73, 0.01, −0.06) to the zone-boundary point k = (0.5, 0.5, −0.5). The least direct gap lies at the zone-boundary point k = (0.5, 0.5, 0). Here k is in the reciprocal axes of the conventional cell."], "on_the_method": {"known_error": "On compounds with a large volume per atom in our tests, it missed measured formation enthalpies by 0.06 eV per atom and volumes by 1.7% on average. Its competing phases and elements may have used any of our builds. Put on one zero, their energies agreed within 0.13 meV per atom in nine of ten, but about one magnetic run in fifty ended in another state."}}, "run_times": {"relaxation_and_ground_state": ["The learned potential PET-MAD, first guess at the structure, which DFT may not use (16 atoms): 9 s on 4 vCPUs (AMD EPYC).", "r²SCAN+rVV10 single point (16 atoms, 18 k-points, spin-polarised): 7 s on 16 vCPUs (AMD EPYC).", "r²SCAN+rVV10 single point (16 atoms, 12 k-points): 12 s on 4 vCPUs (Intel Xeon).", "r²SCAN+rVV10 relaxation, 2 runs (16 atoms): 16 s (18 k-points, 7 steps) and 22 s (84 k-points, 2 steps) on 16 vCPUs (Intel Xeon).", "r²SCAN+rVV10 single point with band energies, 3 runs (16 atoms, 3×3×3 k-mesh): from 12 s (bands at 15 k-points) to 14 s (bands at 53 k-points) on 16 vCPUs (Intel Xeon), summing to 39 s.", "r²SCAN+rVV10+SOC single point with band energies (16 atoms, 12 k-points, bands at 11 k-points): 19 s on 16 vCPUs (Intel Xeon).", "Together these used 29 vCPU-minutes."]}}